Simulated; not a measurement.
{"formula": "La3NiAg", "space_group": "C2/m", "property": "plasma frequency and Fermi velocity", "method": {"name": "r²SCAN", "program": "The DFT code and BoltzTraP2 26.3.1", "known_error": "In our tests on 28 metals, its plasma frequencies missed the measured ones by 13% in the median and were mostly too high, most of all in the magnets Fe and FeSn, at 1.7 and 2.6 times the measured."}, "notes": ["BoltzTraP2 interpolated the bands from 8822 irreducible k-points. The sums over the Fermi surface are at 300 K, without spin–orbit coupling. The plasma frequency is Drude's, unscreened. All electrons are taken to have one mean free path λ, which isn't calculated. Correlations that make electrons heavier are left out."], "values": {"plasma_frequency_eV": 2.21, "rms_fermi_velocity_1e5_m_per_s": 2.24, "resistivity_times_mean_free_path_1e-16_ohm_m2": 24.4, "lowest_plasma_frequency_eV": 1.94, "highest_plasma_frequency_eV": 2.61, "resistivity_times_mean_free_path_along_best_axis_1e-16_ohm_m2": 18.1, "resistivity_times_mean_free_path_along_worst_axis_1e-16_ohm_m2": 31.1}, "structure": {"cell": {"a": 12.104, "b": 5.227, "c": 9.814, "beta": 116.97}, "sites": [["La", "4i", 0.1197, 0, 0.432], ["La", "4i", 0.3497, 0, 0.8335], ["La", "4i", 0.371, 0, 0.215], ["Ni", "4i", 0.3997, 0, 0.5244], ["Ag", "4i", 0.0801, 0, 0.9344]], "relaxed_in": "r²SCAN", "starting_structure": "a calculated one from the Alexandria database"}, "ground_state": {"method": "r²SCAN", "program": "dft", "energy_above_hull_meV_per_atom": 39, "magnetic_order": "none"}, "notes_on_the_results": {"notes": ["The plasma frequency is 2.61 eV at 13° from the normal to the bc plane, 2.03 along b and 1.94 at 13° from c, with a root mean square of 2.21. On their own k-mesh, these sums have 1.03 states per eV and atom at the Fermi level.", "The resistivity times λ is 18.1 × 10⁻¹⁶ Ω m² at 14° from the normal to the bc plane, 28.1 along b and 31.1 at 14° from c, with a harmonic mean of 24.4.", "The remaining notes are on the crystal's structure and ground state.", "The crystal's relaxation began in space group P-1 with 10 atoms in the primitive cell, and ended within 0.03 Å of the higher symmetry of space group C2/m."]}, "run_times": {"this_property": ["r²SCAN single point with band energies, 17 runs (10 atoms, 168 k-points): from 18 s (bands at 320 k-points) to 2.6 min (bands at 1,260 k-points) on 16 vCPUs, summing to 20 min.", "BoltzTraP2, band interpolation and Boltzmann transport, 4 runs (10 atoms): from 3 s (7 bands, 158 irreducible k-points) to 63 s (8 bands, 3,122 irreducible k-points) on 4 vCPUs (AMD EPYC), summing to 76 s.", "BoltzTraP2, band interpolation and Boltzmann transport (10 atoms, 8 bands, 8,822 irreducible k-points): 3.7 min on 32 vCPUs (AMD EPYC).", "Together these used 7.3 vCPU-hours."]}}